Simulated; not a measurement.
{"formula": "Sr3CdIrO6", "space_group": "R-3c", "property": "lattice thermal conductivity", "of": {"temperature_K": 300}, "method": {"name": "the phonons' Boltzmann equation with three-phonon, four-phonon and isotope scattering but none by electrons or spins, and wave-like tunnelling between branches, on forces from r²SCAN", "program": "The DFT code, phono3py 4.13 and FourPhonon 1.3, with our own scripts for the force constants", "known_error": "In our test of r²SCAN near 300 K on 44 crystals that are bonded in three dimensions, it lay typically 13% above single crystals' measured values and 50% above polycrystals', and one in ten was off by a factor of 2. None of those was a metal or a magnet, or held hydrogen."}, "notes": ["The crystal is taken as perfectly ordered, and any mixing of its elements on one kind of site, as in a solid solution, would usually lower the conductivity, and greatly if their masses differ widely.", "The conductivity is a mean over directions, for the perfect lattice as it is at 0 K, whether or not that survives to this temperature.", "The force constants were fitted to the forces in 64 randomly displaced supercells, without the long-range forces of Born charges, which need a gap.", "In r²SCAN the crystal has no gap, or one of under 0.1 eV. Heat that electrons carry, which is most of a good metal's, is left out, and so is their scattering of phonons. In our test, InAs, InSb and black phosphorus, whose calculated gaps are under 0.1 eV, came within 13% of their measured conductivities. Cu, TiC and θ-TaN came within 15% of the lattice's part in published calculations that have that scattering, but W was 4 times as high. Al was about 2 to 3.5 times as high as published even without it. TiN, HfN, TaC and NbC, which were checked for their high values, were 4 to 9 times as high as published lattice parts.", "The strongest bonds set the cubic forces' share, which says little of a loosely held atom.", "The carriers' medians are weighted by the heat that each mode carries, and that of the free path needn't be the product of the other two. These medians follow whichever modes still carry the heat, so more scattering can raise them.", "Branches are counted from the lowest at each wavevector.", "The phonons' mesh has 375 wavevectors, and a listed mode's share of the heat is that of all its equivalent wavevectors together. The modes nearest Γ also stand for the longer waves that the mesh misses, so their shares, and those of the lowest frequencies, depend on the mesh.", "Tunnelling between branches is in the conductivity, and is left out of the shares of the heat and of the medians.", "The heat capacity and the diffusivity too are the vibrations' alone.", "The supercells' electrons are smeared by 0.2 eV, which weakens any anomaly that comes from the Fermi surface.", "Wavevectors q are in the reciprocal axes of the conventional cell.", "The values leave out spin–orbit coupling.", "The remaining notes are on the crystal's structure and ground state.", "The ground state's two gaps alone don't show whether spin–orbit coupling has inverted the bands.", "The magnetic orders were compared without spin–orbit coupling, which is strong on Ir, and can change which is lowest.", "r²SCAN can choose the wrong magnetic order, or give one to a crystal that really has none."], "caution": "The crystal's structure or ground state is in some doubt; see the notes after the results.", "structure": {"cell": {"a": 9.629, "c": 11.688}, "sites": [["Sr", "18e", 0.3625, 0, 0.25], ["Cd", "6a", 0, 0, 0.25], ["Ir", "6b", 0, 0, 0], ["O", "36f", 0.0215, 0.1776, 0.3946]], "relaxed_in": "r²SCAN", "starting_structure": "a calculated one from the Materials Project"}, "values": {"conductivity_W_per_m_K": 4.1, "conductivity_by_axis_W_per_m_K": {"a": 3.5, "b": 3.5, "c": 5.2}, "isotopically_pure_conductivity_W_per_m_K": 4.1, "conductivity_in_100_nm_grains_W_per_m_K": 3.1, "conductivity_by_axis_within_one_100_nm_grain_W_per_m_K": {"a": 2.6, "b": 2.6, "c": 4.1}, "frequency_below_which_heat_is_carried_in_100_nm_grains_cm-1": {"50%": 69, "90%": 197}, "percent_of_heat_by_the_lowest_three_branches_in_100_nm_grains": 61, "lattice_thermal_diffusivity_mm2_per_s": 1.6, "isochoric_heat_capacity_MJ_per_m3_K": 2.48, "heat_carriers": {"median_free_path_nm": 24, "median_speed_km_per_s": 2.5, "median_lifetime_ps": 8.1, "percent_of_heat_capacity_that_carries_half_the_heat": 1.0}, "frequency_below_which_heat_is_carried_cm-1": {"50%": 58, "90%": 165}, "percent_of_heat_by_frequency_cm-1": {"0 to 25": 10, "25 to 50": 34, "50 to 75": 24, "75 to 100": 10, "100 to 125": 4, "125 to 150": 6, "150 to 175": 3, "175 to 200": 2, "200 to 225": 1, "225 to 250": 1, "over 250": 5}, "percent_of_heat_by_branch": {"1": 20, "2": 24, "3": 26, "4": 3, "5": 3, "6": 1, "7 to 66": 22}, "modes_that_carry_the_most_heat": [{"branch": 3, "at": "q = (1/5, 0, 0)", "equivalent_wavevectors": 6, "frequency_cm-1": 39, "speed_km_per_s": 4.7, "lifetime_ps": 26, "percent_of_heat": 6.6}, {"branch": 3, "at": "q = (0, 0, 1/5)", "equivalent_wavevectors": 2, "frequency_cm-1": 31, "speed_km_per_s": 5.5, "lifetime_ps": 46, "percent_of_heat": 3.7}, {"branch": 1, "at": "q = (1/5, 0, 0)", "equivalent_wavevectors": 6, "frequency_cm-1": 20, "speed_km_per_s": 2.5, "lifetime_ps": 44, "percent_of_heat": 3.2}, {"branch": 3, "at": "q = (1/5, 0, 1/5)", "equivalent_wavevectors": 6, "frequency_cm-1": 47, "speed_km_per_s": 4.6, "lifetime_ps": 16, "percent_of_heat": 3.2}, {"branch": 3, "at": "q = (0, 1/5, 1/5)", "equivalent_wavevectors": 6, "frequency_cm-1": 48, "speed_km_per_s": 4.6, "lifetime_ps": 14, "percent_of_heat": 2.8}, {"branch": 2, "at": "q = (0, 1/5, 1/5)", "equivalent_wavevectors": 6, "frequency_cm-1": 29, "speed_km_per_s": 3.0, "lifetime_ps": 34, "percent_of_heat": 2.8}, {"branch": 2, "at": "q = (1/5, 0, 1/5)", "equivalent_wavevectors": 6, "frequency_cm-1": 29, "speed_km_per_s": 2.9, "lifetime_ps": 31, "percent_of_heat": 2.5}, {"branch": 2, "at": "q = (1/5, 0, 0)", "equivalent_wavevectors": 6, "frequency_cm-1": 20, "speed_km_per_s": 2.5, "lifetime_ps": 26, "percent_of_heat": 1.9}], "heat_capacity_weighted_anharmonic_linewidth_percent_of_frequency": 2.7, "cubic_forces_at_classical_thermal_displacements_percent_of_harmonic": 15, "four_phonon_percent_of_heat_carrying_phonons_scattering": 5, "tunnelling_percent_of_conductivity": 10}, "ground_state": {"method": "r²SCAN", "program": "dft", "energy_above_hull_meV_per_atom": 0, "magnetic_order": "ferromagnetic", "kind_of_order_is_decided_in_this_method": false}, "notes_on_the_results": {"notes": ["The forces are those of the ferromagnetic state that was calculated, at 0 K. Its spins then have less symmetry than the crystal, so the fit averages the force constants over their domains, and misses the harmonic forces by 4.2%. Heat that the spins carry is left out, and so is their scattering of phonons. That scattering would lower the lattice's part, above all where the spins are disordered.", "The conductivity would be 5% higher without four-phonon scattering, and unchanged in the relaxation-time approximation.", "Our own correction for the longest sound waves, which phono3py's mesh samples poorly, gives 12% of the conductivity.", "The grains' walls are taken to scatter every phonon. The conductivity in grains includes 0.41 W/(m K) of tunnelling, which was calculated again with the walls' scattering added to the modes' widths. The values by axis within one grain include tunnelling.", "Tunnelling isn't calculated again for the mean values without four-phonon scattering and with one isotope of each element, but is held at 0.41 W/(m K).", "By the fitted force constants, the lowest optical mode at Γ is 82 cm⁻¹, moving the atoms mostly perpendicular to c, with 82% of its kinetic energy on Cd and 12% on Sr; and the lowest mode of the waves that double the cell, at q = (1/2, 0, 1/2), is 59 cm⁻¹, moving the atoms mostly perpendicular to c, with 36% of its kinetic energy on Sr, 30% on Cd, 21% on Ir and 12% on O. A mode can be low because its atoms are heavy, so these shares needn't show which atom is held most loosely.", "A separate calculation of its harmonic spectrum, by frozen waves, found no imaginary mode at its own wavevectors.", "The remaining notes are on the crystal's structure and ground state.", "The magnetic order is undecided, since the lowest states are too close to rank with confidence.", "A distortion to a lower symmetry strains the crystal by up to 0.9% and shifts atoms by up to 0.04 Å, which is averaged out in the structure that is given.", "Without a U, the gap in r²SCAN of a compound with moments on an open d shell can be several times too narrow."]}, "run_times": {"this_property": ["Drawing of randomly displaced supercells: 2 s on 4 vCPUs (Intel Xeon).", "r²SCAN single point, 68 runs (spin-polarised): from 82 s (66 atoms, 24 k-points) to 7.7 min (110 atoms, 36 k-points) on 16 vCPUs (AMD EPYC), summing to 3.1 h.", "phono3py and FourPhonon, phonon Boltzmann transport with three-phonon scattering and randomly sampled four-phonon processes, after a fit of force constants to given forces (22 atoms, 375 three-phonon q-points): 6.5 min on 16 vCPUs (AMD EPYC).", "Together these used 51 vCPU-hours."]}}